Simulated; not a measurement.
{"material": "amorphous Hf₄₁La₃₇Sc₂₂ oxide", "nominal_atomic_percent": {"Hf": 15.16, "La": 13.68, "O": 63.03, "Sc": 8.13}, "how_its_cells_were_made": "The learned potential PET-MAD-S 1.6 cooled 6 melts of about 100 atoms (starting temperature 4300 to 4500 K) at 95 to 99 K/ps, with its pressure corrected to DFT's, to 45% of their starting temperature, and then to 300 K in a few ps. VASP, in r²SCAN+rVV10 without spin, then relaxed each glass's atoms and volume at 0 K. Springs kept the hot anions from pairing. So fast a quench leaves more disorder than a real glass has, and the composition may really crystallise or unmix.", "cell": "Number 3 of 6. One cell's values scatter about the glass's.", "atoms_in_the_cell": {"Hf": 15, "La": 13, "O": 63, "Sc": 9}, "structure": {"method": "A learned potential's quench, last relaxed in r²SCAN+rVV10 by our DFT code.", "cubic_cell_side_angstrom": 11.253, "positions_angstrom": {"Hf": [[11.18, 1.58, 6.89], [6.49, 11.01, 5.84], [7.69, 1.41, 8.44], [11.01, 5.44, 6.5], [2.11, 5.37, 11.23], [7.06, 10.19, 2.36], [7.05, 1.36, 0.28], [5.94, 7.25, 7.2], [7.73, 2.39, 3.65], [4.02, 1.59, 6.87], [8.69, 9.12, 7.14], [2.2, 3.66, 8.47], [1.93, 3.42, 4.91], [0.84, 8.25, 4.93], [0.93, 0.16, 3.26]], "La": [[5.64, 4.15, 9.32], [7.65, 7.18, 4.06], [2.47, 8.83, 0.96], [3.83, 9.67, 8.26], [5.28, 4.49, 5.16], [9.94, 3.59, 9.99], [4.22, 8.92, 4.48], [0.24, 0.41, 10.62], [5.14, 4.33, 1.38], [4.24, 1.19, 3.11], [10.17, 8.03, 1.3], [5.82, 8.05, 0.06], [8.49, 6.83, 9.51]], "O": [[1.51, 5.48, 9.29], [7.74, 3.47, 8.76], [7.33, 3.33, 0.56], [6.11, 1.48, 6.95], [5.67, 9.22, 6.62], [1.78, 4.89, 6.84], [2.8, 4.36, 1.63], [0.77, 4.09, 3.19], [0.6, 3.84, 0.13], [10.39, 9.31, 6.02], [9.48, 5.52, 11.12], [8.18, 7.99, 0.27], [7.76, 10.81, 7.61], [2.34, 7.81, 3.55], [0.03, 1.05, 1.77], [4.1, 3.52, 7.62], [6.43, 8.02, 9.05], [0.36, 6.31, 4.5], [3.64, 6.74, 0.25], [1.88, 8.57, 8.93], [3.43, 0.76, 8.64], [8.75, 1.24, 10.23], [7.43, 3.49, 5.3], [4.29, 11.14, 5.86], [5.89, 8.55, 2.56], [9.3, 2.13, 7.33], [7.7, 0.93, 2.17], [6.61, 5.55, 2.71], [6.59, 10.54, 0.5], [0.47, 9.65, 0.33], [6.03, 1.51, 9.71], [11.13, 0.6, 5.0], [7.89, 9.48, 5.25], [5.03, 1.76, 0.9], [0.15, 11.21, 8.08], [5.81, 10.86, 3.86], [5.54, 6.93, 5.18], [0.45, 7.3, 6.9], [6.43, 5.23, 7.32], [11.17, 3.53, 5.63], [2.73, 10.53, 2.85], [6.49, 5.71, 11.01], [1.99, 1.88, 3.48], [5.85, 2.93, 3.27], [1.94, 2.15, 6.67], [3.37, 3.91, 10.18], [2.23, 9.04, 6.11], [9.27, 5.46, 5.44], [8.99, 3.58, 2.73], [1.09, 6.7, 1.2], [8.01, 7.32, 6.93], [0.5, 2.59, 8.75], [0.06, 9.54, 3.53], [9.86, 8.7, 8.72], [4.07, 7.1, 7.86], [3.92, 10.03, 10.68], [9.85, 5.09, 8.08], [3.88, 2.58, 5.07], [9.33, 6.27, 2.65], [8.79, 9.36, 2.83], [2.22, 1.29, 0.23], [3.07, 4.98, 4.35], [8.13, 0.73, 4.81]], "Sc": [[10.2, 4.77, 3.74], [9.53, 10.46, 4.48], [8.26, 4.23, 6.91], [1.86, 5.87, 3.03], [0.35, 9.23, 7.86], [1.32, 2.78, 1.59], [8.13, 5.11, 1.32], [2.16, 6.8, 7.94], [3.97, 0.84, 10.63]]}}, "density": {"method": "The volume that VASP's r²SCAN+rVV10 gave after the learned potential's quench.", "known_error": "It was 4% from the measured density (root mean square) in 45 oxide glasses and dense films.", "g_per_cm3": 6.87}, "thermal_conductivity": {"method": "Calculated by the harmonic theory of Allen and Feldman, in r²SCAN+rVV10 without spin, by our plane-wave PAW DFT code. That relaxed the cell's atoms again at its volume, to 0.003 eV/Å, and found its force constants by perturbation theory, at 500 eV and Γ. They were interpolated to 4×4×4 wavevectors, with the long-ranged forces of the Born charges. A mode's diffusivity sums its couplings to the others by the heat flux, and we gave that sum's delta function a Gaussian's standard deviation of 1 meV, which is four spacings of the lower half of the modes. The modes have Bose–Einstein statistics, and the structure is frozen at every temperature. Anharmonicity, the long free paths of sound waves, any electrons' heat and a film's interfaces are left out.", "known_error": "It usually reads low, and it failed its check on films. For about 55 bulk oxide glasses at room temperature, it gave a median 0.8 of the measured value, and 0.65 to 1.1 for eight in ten. About a quarter of those were measured as diffusivities, which we multiplied by our own heat capacities. For 19 oxide and nitride films the median was 0.8 too, but that range was 0.5 to 1.6, and it predicted the changes between one laboratory's films no better than assuming none. In–Zn and In–Ga–Zn oxides read 0.45 to 0.75, and no oxide of Hf or Zr could be checked. Other temperatures are nearly unchecked, and the cold values can be much lower still, as Si₃N₄'s was at 100 K.", "cautions": ["Some of these results are doubtful; see the notes after them."], "at_300_k_w_per_m_k": 0.77, "along_x_y_and_z_at_300_k_w_per_m_k": [0.782, 0.781, 0.748], "by_temperature_w_per_m_k": {"100 K": 0.396, "150 K": 0.54, "200 K": 0.645, "250 K": 0.719, "300 K": 0.77, "400 K": 0.832, "500 K": 0.866, "600 K": 0.886}, "notes_on_the_results": {"cautions": ["In this cell, some interpolated modes away from Γ are imaginary, and are left out."]}}, "dielectric_response": {"method": "Perturbation theory in r²SCAN+rVV10 by our DFT code, on a shifted 2×2×2 mesh, with the ions' part from the harmonic modes at Γ. One soft mode can dominate that part in a cell.", "known_error": "These weren't themselves checked against measurements. In 356 oxide cells both constants were a median 2% above those of a method in VASP, whose static constant erred by about 25% against measured oxides. That one was 1.6 to 1.8 times too high for five of nine films with much La or Zr, and only 0.4 to 0.6 of the four highest measured constants, those of Nb₂O₅, SrTa₂O₆, LaLuO₃ and a bismuth borate.", "electronic_dielectric_constant": 4.19, "static_dielectric_constant": 21.5, "mean_born_charges_e": {"Hf": 4.74, "La": 4.18, "O": -2.52, "Sc": 3.68}}, "run_times": ["r²SCAN+rVV10 relaxation, perturbation theory with a field and Allen–Feldman sums in our DFT code (100 atoms): 852 s on 16 vCPUs (AMD EPYC)."]}